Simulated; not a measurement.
{"formula": "AlNbO4", "space_group": "C2/m", "property": "infrared spectrum", "method": {"name": "r²SCAN, from the harmonic vibrations at Γ and the Born charges", "program": "dft", "known_error": "In our tests of r²SCAN on 200 measured infrared and Raman lines of 41 crystals, half of the frequencies were within 1.6% and nine in ten within 7%, soft ones worst, but no intensity was compared with a measurement."}, "notes": ["By symmetry, the optical modes are 12Ag + 6Bg, seen in Raman spectra alone; and 5Au + 10Bu, seen in infrared spectra alone.", "The lines are at their harmonic, transverse frequencies. Stability away from Γ wasn't calculated. Only some are described one by one, mostly the strongest. Intensities are areas, averaged over directions and for a mole of the formula as it's written. A relative one has the largest as 100, and is null where symmetry forbids the line. Brackets give the direction of the field that is absorbed. Only the main shares of the kinetic energy are given. A line with no motion named may still stretch bonds.", "The remaining notes are on the crystal's structure and ground state.", "In a wide-gap oxide of Ti, V, Nb, Ta, Mo or W, the gap in r²SCAN is typically 0 to 15% below the measured edge of absorption, by our tests."], "structure": {"cell": {"a": 12.135, "b": 3.766, "c": 6.482, "beta": 107.76}, "sites": [["Al", "4i", 0.2021, 0, 0.3235], ["Nb", "4i", 0.1047, 0, 0.7369], ["O", "4i", 0.0572, 0, 0.3624], ["O", "4i", 0.1409, 0, 0.0265], ["O", "4i", 0.2631, 0, 0.6417], ["O", "4i", 0.3576, 0, 0.2965]], "relaxed_in": "r²SCAN", "starting_structure": "a calculated one from the Materials Project"}, "values": {"infrared_active_lines": 15, "strongest_line_cm-1": 500, "its_intensity_km_per_mol": 1704, "total_intensity_km_per_mol": 7347, "highest_polar_longitudinal_frequency_cm-1": 1041, "lines": [{"frequency_cm-1": 125, "symmetry": "Bg", "relative_intensity": null, "raman_active": true, "kinetic_energy": "Nb 88%"}, {"frequency_cm-1": 322, "symmetry": "Au (∥ b)", "relative_intensity": 23, "raman_active": false, "kinetic_energy": "O 67%, Al 32%"}, {"frequency_cm-1": 399, "symmetry": "Bu (⊥ b)", "relative_intensity": 37, "raman_active": false, "kinetic_energy": "O 59%, Nb 33%"}, {"frequency_cm-1": 470, "symmetry": "Bu (⊥ b)", "relative_intensity": 32, "raman_active": false, "kinetic_energy": "Al 55%, O 41%", "motion": "stretches Al–O"}, {"frequency_cm-1": 500, "symmetry": "Au (∥ b)", "relative_intensity": 100, "raman_active": false, "kinetic_energy": "O 80%, Al 17%", "motion": "stretches Al–O"}, {"frequency_cm-1": 503, "symmetry": "Bu (⊥ b)", "relative_intensity": 56, "raman_active": false, "kinetic_energy": "O 59%, Al 37%", "motion": "stretches Al–O"}, {"frequency_cm-1": 549, "symmetry": "Bu (⊥ b)", "relative_intensity": 18, "raman_active": false, "kinetic_energy": "O 76%, Al 21%"}, {"frequency_cm-1": 673, "symmetry": "Au (∥ b)", "relative_intensity": 34, "raman_active": false, "kinetic_energy": "O 97%", "motion": "stretches Nb–O"}, {"frequency_cm-1": 819, "symmetry": "Bu (⊥ b)", "relative_intensity": 41, "raman_active": false, "kinetic_energy": "O 93%", "motion": "stretches Nb–O"}, {"frequency_cm-1": 934, "symmetry": "Bu (⊥ b)", "relative_intensity": 41, "raman_active": false, "kinetic_energy": "O 94%", "motion": "stretches Nb–O and Al–O"}], "all_absorbing_lines_cm-1": [222, 267, 274, 306, 322, 339, 371, 399, 470, 500, 503, 549, 673, 819, 934], "their_relative_intensities": [12, 9, 0, 10, 23, 16, 2, 37, 32, 100, 56, 18, 34, 41, 41]}, "ground_state": {"method": "r²SCAN", "program": "dft", "energy_above_hull_meV_per_atom": 0, "magnetic_order": "none"}, "notes_on_the_results": {"notes": ["The Born charges, as means over directions and each element's atoms, are 3.49 for Al, 5.57 for Nb and −2.26 for O."]}, "run_times": {"this_property": ["r²SCAN DFPT Γ-point phonons, permittivity and Born charges with their ground state (12 atoms, 72 k-points, 288-point k-mesh for the field's response in a reduced basis): 4.5 min on 16 vCPUs (AMD EPYC)."]}}